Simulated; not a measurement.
{"formula": "Nb2Ni2Al", "space_group": "Cmmm", "property": "plasma frequency and Fermi velocity", "method": {"name": "r²SCAN", "program": "The DFT code and BoltzTraP2 26.3.1", "known_error": "In our tests on 28 metals, its plasma frequencies missed the measured ones by 13% in the median and were mostly too high, most of all in the magnets Fe and FeSn, at 1.7 and 2.6 times the measured."}, "notes": ["BoltzTraP2 interpolated the bands from 456 irreducible k-points. The sums over the Fermi surface are at 300 K, without spin–orbit coupling. The plasma frequency is Drude's, unscreened. All electrons are taken to have one mean free path λ, which isn't calculated. Correlations that make electrons heavier are left out."], "structure": {"cell": {"a": 4.14, "b": 12.512, "c": 2.747}, "sites": [["Nb", "4i", 0, 0.1224, 0], ["Ni", "4j", 0, 0.3039, 0.5], ["Al", "2c", 0.5, 0, 0.5]], "relaxed_in": "r²SCAN", "starting_structure": "a calculated one from the Alexandria database"}, "values": {"plasma_frequency_eV": 4.57, "rms_fermi_velocity_1e5_m_per_s": 4.31, "resistivity_times_mean_free_path_1e-16_ohm_m2": 10.7, "lowest_plasma_frequency_eV": 2.94, "highest_plasma_frequency_eV": 5.83, "resistivity_times_mean_free_path_along_best_axis_1e-16_ohm_m2": 6.88, "resistivity_times_mean_free_path_along_worst_axis_1e-16_ohm_m2": 22.6}, "ground_state": {"method": "r²SCAN", "program": "dft", "energy_above_hull_meV_per_atom": 65, "magnetic_order": "none"}, "notes_on_the_results": {"notes": ["The plasma frequency is 5.83 eV along c, 4.47 along a and 2.94 along b, with a root mean square of 4.57. On their own k-mesh, these sums have 0.61 states per eV and atom at the Fermi level.", "The resistivity times λ is 6.88 × 10⁻¹⁶ Ω m² along c, 10.9 along a and 22.6 along b, with a harmonic mean of 10.7."]}, "run_times": {"this_property": ["r²SCAN single point with band energies, 3 runs (5 atoms, 640 k-points): from 20 s (bands at 320 k-points) to 26 s (bands at 175 k-points) on 4 vCPUs (Intel Xeon), summing to 69 s.", "BoltzTraP2, band interpolation and Boltzmann transport, 2 runs (5 atoms, 6 bands): 6 s (175 irreducible k-points) and 7 s (456 irreducible k-points) on 4 vCPUs (AMD EPYC).", "Together these used 5.5 vCPU-minutes."]}}